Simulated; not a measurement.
{"formula": "Fe2Ni", "space_group": "Cmcm", "property": "Raman spectrum", "method": {"name": "harmonic modes at Γ, from force constants by displacements in r²SCAN", "program": "The DFT code, with our own scripts for the modes and their symmetries", "known_error": "In our tests on 8 metals, half of 23 measured Raman lines were met within 2.1%, but three were 13 to 15% off."}, "notes": ["The lines' areas aren't calculated.", "Scattering by magnons is left out.", "The k-points can move a metal's low modes far: in our tests a denser mesh raised one by half in one metal, and made a large imaginary one real in another.", "The remaining notes are on the crystal's structure and ground state.", "r²SCAN puts the magnetic metals Cr, Fe and Co too low in energy beside many of their compounds, so one that has been made can seem unstable, most of all where that element is among its competing phases.", "r²SCAN can give a metal moments that are too large, or that the real one lacks, and can choose the wrong order."], "caution": "Some of these results are doubtful; see the notes after them.", "structure": {"cell": {"a": 3.228, "b": 11.513, "c": 3.736}, "sites": [["Fe", "4c", 0, 0.0829, 0.25], ["Fe", "4c", 0, 0.7511, 0.25], ["Ni", "4c", 0, 0.4214, 0.25]], "relaxed_in": "r²SCAN", "starting_structure": "a calculated one from the Alexandria database"}, "values": {"lines_allowed_by_symmetry": 9, "strongest_line_cm-1": null, "strongest_line_percent_of_area": null, "strongest_line_efficiency_1e-9_per_cm_per_sr": null, "total_efficiency_1e-9_per_cm_per_sr": null, "lines": [{"frequency_cm-1": 167, "symmetry": "B1g", "kinetic_energy_and_motion": "Ni 90%"}, {"frequency_cm-1": 172, "symmetry": "B3g", "kinetic_energy_and_motion": "Ni 55%, Fe 45%"}, {"frequency_cm-1": 199, "symmetry": "B1g", "kinetic_energy_and_motion": "Fe 95%"}, {"frequency_cm-1": 211, "symmetry": "Ag", "kinetic_energy_and_motion": "Fe 50%, Ni 50%"}, {"frequency_cm-1": 248, "symmetry": "Ag", "kinetic_energy_and_motion": "Fe 75%, Ni 25%"}, {"frequency_cm-1": 271, "symmetry": "B3g", "kinetic_energy_and_motion": "Fe 66%, Ni 34%"}, {"frequency_cm-1": 274, "symmetry": "Ag", "kinetic_energy_and_motion": "Fe 75%, Ni 25%"}, {"frequency_cm-1": 288, "symmetry": "B1g", "kinetic_energy_and_motion": "Fe 95%"}, {"frequency_cm-1": 322, "symmetry": "B3g", "kinetic_energy_and_motion": "Fe 89%"}], "optical_modes_by_where_symmetry_allows_them": {"Raman": "3Ag + 3B1g + 3B3g", "infrared": "2B1u + 2B2u + 2B3u"}}, "ground_state": {"method": "r²SCAN", "program": "dft", "energy_above_hull_meV_per_atom": 37, "magnetic_order": "ferromagnetic"}, "notes_on_the_results": {"notes": ["In r²SCAN the crystal has no gap, so any laser would be in resonance.", "A separate calculation of its harmonic spectrum, by frozen waves, found no imaginary mode at its own wavevectors.", "The remaining notes are on the crystal's structure and ground state.", "Learned potentials relaxed some other structures of this formula and put them higher, and DFT didn't calculate them, so one may still be lower."]}, "run_times": {"this_property": ["r²SCAN finite-difference Γ-point phonons with their ground state (6 atoms, 1,200 k-points, spin-polarised): 15 min on 16 vCPUs (Intel Xeon)."]}}